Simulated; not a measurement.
{"formula": "AgIr2O6", "space_group": "P-31m", "property": "magnetic ground state among collinear orders", "method": {"name": "r²SCAN", "program": "The DFT code, and the DFT code for spin–orbit coupling, in r²SCAN's locally collinear form", "known_error": "On oxides and halides that come out as metals without a U in our tests, it told rightly whether a magnet has a net moment or is an antiferromagnet in 25 of 44, and gave moments to 32 of 38 that have no magnetic order. Its competing phases and elements may have used any of our builds. Put on one zero, their energies agreed within 0.13 meV per atom in nine of ten, but about one magnetic run in fifty ended in another state."}, "notes": ["The moments are spins alone, and a site's is that within a sphere whose radius is about 0.4 of its atom's shortest bond. That holds only a third to three quarters of a 4d or 5d ion's spin.", "The values with spin–orbit coupling rest on a further run, with no atom moved and the spins started along c. All the others leave it out.", "Without a U, r²SCAN can turn an insulating oxide or halide with moments into a metal.", "The magnetic orders were compared without spin–orbit coupling, which is strong on Ir, and can change which is lowest.", "r²SCAN can give a metal moments that are too large, or that the real one lacks, and can choose the wrong order."], "caution": "Some of these results are doubtful; see the notes after them.", "structure": {"cell": {"a": 5.226, "c": 4.605}, "sites": [["Ag", "1a", 0, 0, 0], ["Ir", "2d", "1/3", "2/3", 0.5], ["O", "6k", 0.3734, 0, 0.2745]], "relaxed_in": "r²SCAN", "starting_structure": "a calculated one from the Alexandria database"}, "values": {"magnetic_order": "antiferromagnetic", "kind_of_order_is_decided_in_this_method": true, "net_moment_μB_per_formula_unit": 0.0, "site_moments_μB": {"Ir": [0.53, -0.53], "O": [0.22, -0.22, 0.0]}, "with_spin_orbit": {"sizes_of_spin_moments_μB": {"Ir": 0.39, "O": {"from": 0.03, "to": 0.16}}}, "without_it_on_the_same_k_points": {"sizes_of_spin_moments_μB": {"Ir": 0.54, "O": {"from": 0.0, "to": 0.22}}}, "list_of_orders": [{"order": "the ground state's order (spins opposed in 1/3 of the Ir–Ir pairs at 3.02 Å and none at 4.58 Å)", "energy_meV_per_magnetic_atom": -15.4}, {"order": "parallel spins", "energy_meV_per_magnetic_atom": 0}, {"order": "spins opposed in none of the Ir–Ir pairs at 3.02 Å and all at 4.58 Å (0.4 μB on Ir)", "energy_meV_per_magnetic_atom": 0.4}, {"order": "spins opposed in 1/3 of the Ir–Ir pairs at 3.02 Å and all at 4.58 Å", "energy_meV_per_magnetic_atom": 3.9}]}, "ground_state": {"method": "r²SCAN", "program": "The DFT code, and the DFT code for spin–orbit coupling, in r²SCAN's locally collinear form", "energy_above_hull_meV_per_atom": 54}, "notes_on_the_results": {"notes": ["By their coarse meshes of k-points, the list's energies can be several meV off.", "Spins are opposed in 1/3 of the Ir–Ir pairs at 3.02 Å. The spins form (100) layers 1.5 to 3.0 Å apart, two up and two down.", "This is the lowest state found from 16 collinear starts. The list's distances and energies, per Ir, are from rougher runs with fewer k-points, on the structure relaxed from parallel spins. With the two compared states relaxed and with the full k-points, this state lies 19.5 meV per Ir below parallel spins. The list leaves out further states, from +24 up.", "In its magnetic order, a distortion strains the crystal by up to 1.2% and shifts atoms by up to 0.01 Å, which is averaged out in the structure that is given.", "The run with the coupling was started afresh, and also from larger moments. The starts ended within 0.1 meV per atom of each other, and the first is given. The spins' common axis was held where it started, and another may be lower in energy.", "With spin–orbit coupling, Ir's spin density can point many ways within each atom, and r²SCAN has no unique form for that. The run with it takes the locally collinear form, which follows the spin's direction at each point. The gap and Ir's spin can depend strongly on that choice, and on the code. The projected form, which is the DFT code's default and takes only the spin along one axis, tends to give narrower gaps, and the multicollinear form wider ones. None is known to be the most accurate.", "The integral of the spin density's size, whatever its direction, is 1.93 μB per formula unit with the coupling and 2.59 without it."]}}